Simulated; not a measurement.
{"formula": "Rh3Bi2Te2", "space_group": "C2/m", "property": "relaxed structure and formation energy", "method": {"name": "r²SCAN+rVV10", "program": "dft", "known_error": "On layered crystals in our tests, it missed measured formation enthalpies by 0.08 eV per atom and volumes by 1.9% on average. Its competing phases and elements may have used any of our builds. Put on one zero, their energies agreed within 0.13 meV per atom in nine of ten, but about one magnetic run in fifty ended in another state."}, "notes": ["A learned potential took the relaxation's first steps, and DFT finished it. No distortion of lower symmetry was looked for, except any that an order of spins or orbitals brings, so the crystal may be unstable against one.", "The values with spin–orbit coupling rest on a further run, with no atom moved. All the others leave it out. In our tests on four compounds of Pb, formation energies lay 0.12 eV per atom below measured enthalpies on average without the coupling, and 0.03 below with it.", "The hull is built from a list of measured and predicted phases of these elements, in the same method. Most of those were relaxed by a learned potential and then loosely by DFT, which in a few left the potential's cell as it was.", "In our tests the cohesive energies of 22 transition metals missed by 0.4 eV per atom on average, and a compound carries its elements' errors in proportion.", "Without spin–orbit coupling, which lowers free atoms of Tl, Pb, Bi and Po, the cohesive energy is too high.", "The states at the Fermi level are averaged over about 0.1 eV.", "A label such as Rh1 counts that element's sites, in the structure's order.", "The formation energy is relative to fcc Rh, rhombohedral Bi and trigonal Te.", "Our list of phases has no other structure of this formula, so none was compared."], "values": {"formation_energy_eV_per_atom": -0.293, "energy_above_hull_meV_per_atom": 82, "cohesive_energy_eV_per_atom": 4.23, "band_gap_eV": 0.0, "states_at_fermi_level_per_eV_per_atom": 0.53, "unenhanced_sommerfeld_coefficient_mJ_per_K2_per_mol_of_atoms": 1.25, "density_g_per_cm3": 10.0, "volume_Å3_per_atom": 23.3, "magnetic_order": "none", "formation_energy_with_spin_orbit_eV_per_atom": -0.242, "band_gap_with_spin_orbit_eV": 0.0, "states_at_fermi_level_with_spin_orbit_per_eV_per_atom": 0.59, "dimensions_of_bonding": 2, "is_polar": false, "nearest_neighbours_Å": {"Rh–Te": 2.56, "Rh–Bi": 2.67}, "neighbours": {"Rh1": "2 Te at 2.61 Å, 4 Rh (2 at 2.85 and 2 at 2.87 Å) and 4 Bi (2 at 2.87 and 2 at 2.94 Å)", "Rh2": "2 Te at 2.62 Å, 4 Bi (2 at 2.86 and 2 at 2.91 Å) and 4 Rh (2 at 2.87 and 2 at 2.94 Å)", "Rh3": "2 Te at 2.56 Å, 3 Bi (1 at 2.67, 1 at 2.78 and 1 at 2.83 Å) and 4 Rh (2 at 2.85 and 2 at 2.94 Å)", "Bi1": "5 Rh (1 at 2.78, 2 at 2.86 and 2 at 2.87 Å) and 2 Te at 3.54 Å [2 more Te at 3.79 Å]", "Bi2": "6 Rh at 2.67 to 2.94 Å and 6 Te (2 at 3.55, 2 at 3.68 and 2 at 3.77 Å) [2 more Te at 4.28 Å]", "Te": "3 Rh (1 at 2.56, 1 at 2.61 and 1 at 2.62 Å) and 5 Bi at 3.54 to 3.79 Å"}, "shortest_distances_of_other_pairs_Å": {"Bi–Bi": 3.84}, "lowest_mixture_of_other_formulas": [{"formula": "BiRhTe", "space_group": "P2_13", "share_of_atoms": 0.857, "formation_energy_eV_per_atom": -0.438, "structure_is_from": "the Materials Project"}, {"formula": "Rh", "share_of_atoms": 0.143}], "energy_above_that_mixture_meV_per_atom": 82}, "structure": {"cell": {"a": 11.462, "b": 8.465, "c": 8.851, "beta": 130.56}, "sites": [["Rh", "4e", 0.25, 0.25, 0], ["Rh", "4g", 0, 0.2414, 0], ["Rh", "4i", 0.4687, 0, 0.1935], ["Bi", "4i", 0.2301, 0, 0.2019], ["Bi", "4i", 0.2802, 0, 0.7972], ["Te", "8j", 0.0365, 0.2162, 0.3234]], "relaxed_in": "r²SCAN+rVV10", "before_relaxation": {"source": "a guess, made by putting other elements into another crystal's structure, and relaxing or resizing it with learned potentials", "space_group": "C2/m", "cell": {"a": 11.394, "b": 8.566, "c": 9.063, "beta": 128.73}, "sites": [["Rh", "4e", 0.25, 0.25, 0], ["Rh", "4g", 0, 0.2475, 0], ["Rh", "4i", 0.4598, 0, 0.1747], ["Bi", "4i", 0.2136, 0, 0.1791], ["Bi", "4i", 0.2768, 0, 0.7999], ["Te", "8j", 0.0303, 0.2233, 0.3115]]}}, "notes_on_the_results": {"notes": ["Through its 2 Te, Bi1 shares edges with 2 Bi, and corners with 2 Bi (Bi–Te–Bi 71°). Through its 6 Te, Bi2 shares a face with 1 Bi, edges with 4 Bi, and corners with 6 Bi (Bi–Te–Bi 71 to 153°). That count leaves out Rh.", "The strongest bonds, judged by their lengths, form layers, and the shortest contact between those is Bi–Te at 3.68 Å.", "No lower state came from starting with parallel or opposed spins."]}, "run_times": {"relaxation_and_ground_state": ["The learned potential PET-MAD, first guess at the structure, which DFT may not use (14 atoms): 13 s on 4 vCPUs (AMD EPYC).", "r²SCAN+rVV10 single point, 12 runs: from 9 s (14 atoms, 96 k-points, light settings) to 57 s (28 atoms, 48 k-points, spin-polarised, light settings) on 16 vCPUs (Intel Xeon), summing to 4.8 min.", "r²SCAN+rVV10 relaxation, 3 runs (14 atoms): from 44 s (144 k-points, 6 steps) to 1.8 min (294 k-points, 5 steps) on 16 vCPUs (Intel Xeon), summing to 3.5 min.", "r²SCAN+rVV10 single point with band energies (14 atoms, 150 k-points, bands at 213 k-points): 37 s on 16 vCPUs (Intel Xeon).", "r²SCAN+rVV10 single point with density of states (14 atoms, 4×4×4 k-mesh, 8×8×8 k-mesh for the density of states): 22 s on 16 vCPUs (Intel Xeon).", "r²SCAN+rVV10+SOC single point with density of states (14 atoms, 4×4×4 k-mesh, 8×8×8 k-mesh for the density of states): 2.1 min on 16 vCPUs (Intel Xeon).", "Together these used 3.1 vCPU-hours."]}}